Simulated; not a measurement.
{"title": "Ge₂H₆(g) → GeH₃* + GeH₃*, at the two atoms of one dimer (bare Si and bare P) on otherwise H-covered Si(001)-2×1", "sort": "dissociative adsorption", "process": "epitaxy on Si from the vapour, or its doping, pretreatment or contamination", "equation": "Ge₂H₆(g) → GeH₃* + GeH₃*", "surface": "H-covered Si(001)-2×1: rows of dimers, eight to a cell. Each dangling bond bears H, except at the reacting site. The site is the two atoms of one dimer (Si and P), which are bare. What it costs to uncover a site isn't counted. In the equation, * marks a group on the surface.", "molecules": ["digermane"], "series": [{"series": "dissociative adsorption, as the site's atoms change (reaction: Ge₂H₆(g) → GeH₃* + GeH₃*; crystal: Si; face: (001)-2×1; cover of the other sites: H; site: the two atoms of one dimer)", "what_changes": "the site's atoms", "here": "at the two atoms of one dimer (bare Si and bare P)"}, {"series": "dissociative adsorption, as the reaction changes (crystal: Si; face: (001)-2×1; cover of the other sites: H; at the two atoms of one dimer (bare Si and bare P))", "what_changes": "the reaction", "here": "Ge₂H₆(g) → GeH₃* + GeH₃*"}], "method": {"slab": "The slab has 7 atomic layers, and was built at the bulk's r²SCAN+rVV10 lattice constants. Its lowest two layers are held, as is the underside's ending of H. The top's reconstruction and cover were chosen, and weren't tested against others. For this record DFT relaxed all but the 64 held atoms of the slab's 158 (Si₁₁₁PH₄₆), in a periodic cell of 15.37 by 15.37 Å at 90° (2.36 nm²) that is 27.5 Å high.", "dft": "Plane-wave PAW DFT in our DFT code, with a cutoff of 510 eV (around which the plane waves fade out), the single k-point (0.25, 0.25), Gaussian smearing of 0.02 eV and a dipole correction. Each gas is one molecule in a box, at the same cutoff. Structures were converged on r²SCAN+rVV10's own forces, to 0.03 eV/Å unless a doubt says otherwise, by our optimiser, in which a learned potential only chooses the next point. Each energy is then a single point with a search for lower electronic states, magnetic ones included. The values in HSE06-D3(BJ), rev-vdW-DF2 and RPBE are such single points on r²SCAN+rVV10's structures, and not those methods' own minima or saddles. RPBE has no dispersion term, so can put a state that dispersion binds, as it does a large adsorbed molecule, far too high.", "search": "Paths were searched with the potential PET-MAD (PET-MAD-S 1.6, learned from r²SCAN without spin), with D3(BJ) added. From 2 choices of reacting atoms it relaxed 99 poses with the bonds half made, tried to climb from 9 of them to saddles, and drove the bonds from 10 other starts, and found 13 paths, repeats included. The choices were of these sorts: GeH₃ goes to the Si atom and GeH₃ to the P atom; GeH₃ goes to the P atom and GeH₃ to the Si atom. 2 of the lowest paths were then tried in DFT. The record gives one that runs downhill from the gas if there is one, and otherwise the lowest, preferring those without side reactions. Each saddle has a negative curvature in DFT, and was followed down on both sides. A lower path, or another reaction altogether, may exist. Any barrier between the gas and the path's start wasn't searched for in DFT.", "clusters": "A value “on a cluster” is the slab's in HSE06-D3(BJ), plus the named method's less HSE06-D3(BJ)'s on H18Ge2PSi8, which is cut from each structure around the reacting atoms, with H on its 12 cut bonds. A gas is its own cluster. Those runs are our DFT code's, all-electron and scalar-relativistic, with the functionals in x2c-TZVPPall with added diffuse functions, and with no counterpoise correction. Whatever the cluster leaves out, such as most of a molecule's binding by dispersion, stays the hybrid's. As a test of the cut, the change from r²SCAN+rVV10 to HSE06-D3(BJ) in the barrier differs by 0.06 eV between cluster and slab, or 10% of that value.", "zero_point_terms": "They are harmonic, from the vibrations of 14 atoms at and around the reacting bonds, with all the others held. Each is for r²SCAN+rVV10's own states, and needn't suit a method whose value is between others.", "warnings": "The optimiser's points go through the program's interface for dynamics, which can warn of a trajectory's energy whenever the search jumps to an unrelated structure. A real change of electronic state at a given structure shows against its single point, and is then listed as a doubt."}, "known_errors": ["This sort of step missed our check against measurements. Against 3 measured activation energies of hydrides' and HCl's sticking on Si(001) and Ge(001), with zero-point terms added and the lowest of our mechanisms for each, r²SCAN+rVV10 was off by 0.33 eV on average (98% of their mean size), and too low in each. On the same structures the error was 0.26 eV (77%) in HSE06-D3(BJ), 0.21 eV (62%) in rev-vdW-DF2, 0.19 eV (57%) in RPBE. An apparent activation energy of sticking is only a rough measure of the saddle's energy from the gas.", "In 94 random steps of this kind, a second search with two to four times the tries found a path more than 0.1 eV lower, or one with no barrier, in 6, where barriers averaged 1.0 eV. Six slower ones hadn't ended, and neither search can find a mechanism that wasn't among its routes.", "On our structures, mostly of non-metals, VASP's single points repeated 133 of r²SCAN+rVV10's barriers to 0.008 eV on average (1% of their mean size), and 159 reaction energies to 0.012 eV (1%). A finer k-mesh moved such values by under 0.01 eV on average (under 1%), and by 0.17 eV at most.", "Energies are electronic ones, extrapolated to no smearing, with no zero-point, thermal or entropy terms and no spin–orbit coupling. They hold for this slab and coverage, and the slab's size wasn't varied for this case."], "reacting_bonds": {"site_and_mechanism": "GeH₃ goes to the Si atom and GeH₃ to the P atom", "bonds_to_form": ["Ge159–Si11", "Ge160–P12"], "bonds_to_break": ["Ge159–Ge160"]}, "outcome": "One saddle was found on the path.", "values": [{"quantity": "barrier", "definition": "The energy of the saddle less that of the adsorbed complex. The path itself starts 0.08 eV above the latter, and no barrier between those two was calculated.", "eV": {"r²SCAN+rVV10": 0.61, "HSE06-D3(BJ)": 0.69, "rev-vdW-DF2": 0.54, "RPBE": 0.47, "ωB97M-V on a cluster": 0.78}, "agreement": "The slab's 3 methods with dispersion span 0.15 eV, or 25% of r²SCAN+rVV10's value.", "zero_point_term_to_add_eV": {"r²SCAN+rVV10": -0.07}}, {"quantity": "saddle's energy from the gas", "definition": "The energy of the saddle less that of the reactants apart. It's negative where the saddle lies below the gas's level.", "eV": {"r²SCAN+rVV10": 0.2, "HSE06-D3(BJ)": 0.06, "rev-vdW-DF2": 0.13, "RPBE": 0.84, "ωB97M-V on a cluster": 0.21}, "agreement": "The slab's 3 methods with dispersion agree on the sign, and span 0.14 eV, or 70% of r²SCAN+rVV10's value. RPBE, without dispersion, has the same sign as r²SCAN+rVV10.", "zero_point_term_to_add_eV": {"r²SCAN+rVV10": -0.04}}, {"quantity": "reverse barrier", "definition": "The energy of the saddle less that of the path's end.", "eV": {"r²SCAN+rVV10": 0.99, "HSE06-D3(BJ)": 1.14, "rev-vdW-DF2": 0.92, "RPBE": 0.8, "ωB97M-V on a cluster": null}, "agreement": "The slab's 3 methods with dispersion span 0.22 eV, or 22% of r²SCAN+rVV10's value.", "zero_point_term_to_add_eV": {"r²SCAN+rVV10": -0.08}}, {"quantity": "largest rise", "definition": "Each method's own largest rise from one state to a later one, between the reactants and the products, among the states that it calculated. In r²SCAN+rVV10 it's from the adsorbed complex to the saddle.", "eV": {"r²SCAN+rVV10": 0.61, "HSE06-D3(BJ)": 0.69, "rev-vdW-DF2": 0.54, "RPBE": 0.84, "ωB97M-V on a cluster": 0.78}, "agreement": "The slab's 3 methods with dispersion span 0.15 eV, or 25% of r²SCAN+rVV10's value.", "zero_point_term_to_add_eV": {"r²SCAN+rVV10": -0.07}}, {"quantity": "adsorption energy", "definition": "The energy of the adsorbed complex less that of the reactants apart. It's negative where the gas binds, before it reacts. Only places near the reacting sites were searched.", "eV": {"r²SCAN+rVV10": -0.41, "HSE06-D3(BJ)": -0.63, "rev-vdW-DF2": -0.41, "RPBE": 0.37, "ωB97M-V on a cluster": -0.57}, "agreement": "The slab's 3 methods with dispersion agree on the sign, and span 0.22 eV, or 54% of r²SCAN+rVV10's value. RPBE, without dispersion, has the opposite sign to r²SCAN+rVV10.", "zero_point_term_to_add_eV": {"r²SCAN+rVV10": 0.02}}, {"quantity": "reaction energy", "definition": "The energy of the path's end less that of the reactants apart. It's negative where the step releases energy. The product is the minimum in which this path ends, and may not be the lowest.", "eV": {"r²SCAN+rVV10": -0.79, "HSE06-D3(BJ)": -1.08, "rev-vdW-DF2": -0.79, "RPBE": 0.04, "ωB97M-V on a cluster": null}, "agreement": "The slab's 3 methods with dispersion agree on the sign, and span 0.29 eV, or 37% of r²SCAN+rVV10's value. RPBE, without dispersion, has the opposite sign to r²SCAN+rVV10.", "zero_point_term_to_add_eV": {"r²SCAN+rVV10": 0.03}}], "rate_constants": {"about": "log₁₀ of rates in s⁻¹ over one saddle at one site, by harmonic transition-state theory. Each takes its method's energies, and r²SCAN+rVV10's quantum vibrations of the atoms that the zero-point terms cover, with those under 50 cm⁻¹ raised to that. The spread is that of the methods with dispersion. It isn't the whole error, since tunnelling, other paths, anharmonic motion and the other atoms' entropy are left out. None is given where a barrier is too low for the theory, or from a molecule that the method binds by under 3kT. They haven't been checked against measurements, and aren't rates of growth or etching.", "tables": [{"of": "From the gas over the saddle. It's for a free site and an ideal gas at 1 Torr, and holds while adsorbed molecules mostly desorb again. None is given where they would mostly fill the site.", "rates": [{"celsius": 400, "log10_per_second": {"r²SCAN+rVV10": 0.3, "HSE06-D3(BJ)": 1.3, "rev-vdW-DF2": 0.7, "RPBE": -4.6, "ωB97M-V on a cluster": 0.1}, "spread_in_decades": 1.2}, {"celsius": 600, "log10_per_second": {"r²SCAN+rVV10": 0.7, "HSE06-D3(BJ)": 1.5, "rev-vdW-DF2": 1.1, "RPBE": -3.0, "ωB97M-V on a cluster": 0.7}, "spread_in_decades": 0.8}, {"celsius": 800, "log10_per_second": {"r²SCAN+rVV10": 1.1, "HSE06-D3(BJ)": 1.7, "rev-vdW-DF2": 1.4, "RPBE": -1.9, "ωB97M-V on a cluster": 1.0}, "spread_in_decades": 0.7}, {"celsius": 1000, "log10_per_second": {"r²SCAN+rVV10": 1.4, "HSE06-D3(BJ)": 1.9, "rev-vdW-DF2": 1.6, "RPBE": -1.2, "ωB97M-V on a cluster": 1.3}, "spread_in_decades": 0.6}]}, {"of": "From the adsorbed complex over the saddle. The molecule can desorb instead, so this doesn't rank gases by how readily they react.", "rates": [{"celsius": 400, "log10_per_second": {"r²SCAN+rVV10": 8.4, "HSE06-D3(BJ)": 7.7, "rev-vdW-DF2": 8.8, "RPBE": null, "ωB97M-V on a cluster": 7.0}, "spread_in_decades": 1.8}, {"celsius": 600, "log10_per_second": {"r²SCAN+rVV10": 9.3, "HSE06-D3(BJ)": 8.8, "rev-vdW-DF2": 9.7, "RPBE": null, "ωB97M-V on a cluster": 8.3}, "spread_in_decades": 1.4}, {"celsius": 800, "log10_per_second": {"r²SCAN+rVV10": 9.9, "HSE06-D3(BJ)": 9.5, "rev-vdW-DF2": 10.2, "RPBE": null, "ωB97M-V on a cluster": 9.1}, "spread_in_decades": 1.1}, {"celsius": 1000, "log10_per_second": {"r²SCAN+rVV10": 10.4, "HSE06-D3(BJ)": 10.0, "rev-vdW-DF2": 10.6, "RPBE": null, "ωB97M-V on a cluster": 9.7}, "spread_in_decades": 0.9}]}, {"of": "Backwards from the path's end over the saddle.", "rates": [{"celsius": 400, "log10_per_second": {"r²SCAN+rVV10": 5.8, "HSE06-D3(BJ)": 4.6, "rev-vdW-DF2": 6.3, "RPBE": 7.1}, "spread_in_decades": 1.7}, {"celsius": 600, "log10_per_second": {"r²SCAN+rVV10": 7.4, "HSE06-D3(BJ)": 6.5, "rev-vdW-DF2": 7.8, "RPBE": 8.4}, "spread_in_decades": 1.3}, {"celsius": 800, "log10_per_second": {"r²SCAN+rVV10": 8.4, "HSE06-D3(BJ)": 7.7, "rev-vdW-DF2": 8.7, "RPBE": 9.3}, "spread_in_decades": 1.0}, {"celsius": 1000, "log10_per_second": {"r²SCAN+rVV10": 9.1, "HSE06-D3(BJ)": 8.5, "rev-vdW-DF2": 9.4, "RPBE": 9.8}, "spread_in_decades": 0.9}]}]}, "notes": ["Where two minima follow each other on the path, the saddle between them wasn't located. They can differ in conformation or in bonding.", "HSE06-D3(BJ)'s values, and those on a cluster that build on them, are less sure, since the program warned of the path's end (gap may close).", "ωB97M-V on a cluster gave no energy for the path's end. A closed shell or a doublet on the cluster can't stand for the slab's spin."], "states": {"about": "All of these are r²SCAN+rVV10's, unless a key names another method. An atom's number is its place in the cell, and a bonded neighbour is any atom within about 1.3 times the sum of the covalent radii, which at a saddle can be a mere contact. Energies count from the surface before the step, with any arriving gas far away. An imaginary wavenumber is from DFT's curvature along a direction that the optimiser's model gave, so its size is a lower limit. Stiff vibrations are the harmonic ones above 1300 cm⁻¹, of the atoms around the reacting bonds alone. Bader's charges are left out where their basins were doubtful, and on a slab with covalent bonds between like atoms, where their signs can mislead. Löwdin's are on another scale, and are too positive by the electrons that their orbitals miss, as their mean shows. Atoms' moments are Hirshfeld's. A slab's gap and edges are those of the whole thin slab at its k-points, surface states and underside included, so they aren't the material's own. Those points omit Γ, so they can overstate even the slab's gap, and serve only to compare states. Where a molecule has no bound empty level, its LUMO is a state of its box. The dipole is the whole cell's, and is positive where its positive end is on top.", "in_order": [{"state": "the surface before the step", "is": "a minimum", "bonded_neighbours_Å": {"Si11": "P12 2.32, Si23 2.35, Si27 2.35", "P12": "Si28 2.31, Si24 2.31, Si11 2.32"}, "loewdin_charges_e": {"Si11": 0.12, "P12": -0.17, "mean of all atoms": 0.04}, "moments_muB": {"cell": 1.0, "Si11": 0.58}, "gap_eV": {"r²SCAN+rVV10": 1.22, "HSE06-D3(BJ)": 1.53}, "band_edges_from_the_vacuum_eV": {"r²SCAN+rVV10": {"highest_filled": -5.05, "lowest_empty": -3.83}, "HSE06-D3(BJ)": {"highest_filled": -5.22, "lowest_empty": -3.69}}, "dipole_e_Å": 0.13}, {"state": "the arriving gas", "is": "a molecule of Ge₂H₆", "lengths_Å": {"Ge159–Ge160": 2.4}, "stiff_vibrations_per_cm": [2136, 2141, 2145, 2146, 2155, 2156], "bonded_neighbours_Å": {"Ge159": "H166 1.52, H165 1.52, H164 1.52, Ge160 2.40", "Ge160": "H162 1.52, H163 1.52, H161 1.52, Ge159 2.40"}, "loewdin_charges_e": {"Ge159": 0.28, "Ge160": 0.28, "mean of all atoms": 0.04}, "homo_lumo_gap_eV": {"r²SCAN+rVV10": 6.99, "HSE06-D3(BJ)": 7.16}}, {"state": "the adsorbed complex", "is": "a minimum off the path, the lowest that was found with the gas whole, which may lie at another site", "energy_eV": -0.41, "lengths_Å": {"Ge159–Ge160": 2.41, "Ge159–Si11": 3.77, "Ge160–H154": 2.98}, "stiff_vibrations_per_cm": [2105, 2113, 2123, 2131, 2136, 2144], "bonded_neighbours_Å": {"Si11": "P12 2.32, Si27 2.35, Si23 2.35", "H154": "Si10 1.49", "Ge159": "H165 1.53, H166 1.53, H164 1.53, Ge160 2.41", "Ge160": "H163 1.53, H162 1.53, H161 1.53, Ge159 2.41"}, "loewdin_charges_e": {"Si11": 0.12, "H154": -0.07, "Ge159": 0.25, "Ge160": 0.25, "mean of all atoms": 0.04}, "moments_muB": {"cell": 1.0, "Si11": 0.53}, "gap_eV": {"r²SCAN+rVV10": 1.18, "HSE06-D3(BJ)": 1.5}, "dipole_e_Å": 0.16}, {"state": "the path's start", "is": "a minimum", "energy_eV": -0.33, "lengths_Å": {"Ge159–Si11": 4.04, "Ge160–P12": 4.26, "Ge159–Ge160": 2.41}}, {"state": "intermediate 1", "is": "a minimum", "energy_eV": -0.33, "lengths_Å": {"Ge159–Si11": 3.99, "Ge160–P12": 4.22, "Ge159–Ge160": 2.41}}, {"state": "the saddle", "is": "a saddle", "energy_eV": 0.2, "lengths_Å": {"Ge159–Si11": 2.56, "Ge160–P12": 3.71, "Ge159–Ge160": 2.57}, "angles_deg": {"Ge160–Ge159–Si11": 86, "Ge159–Ge160–P12": 85}, "imaginary_wavenumber_per_cm": 73, "stiff_vibrations_per_cm": [1687, 2055, 2083, 2084, 2128, 2145], "bonded_neighbours_Å": {"Si11": "P12 2.35, Si27 2.36, Si23 2.36, Ge159 2.56", "P12": "Si28 2.31, Si24 2.31, Si11 2.35", "Ge159": "H165 1.53, H164 1.54, H166 1.60, Si11 2.56, Ge160 2.57", "Ge160": "H163 1.52, H162 1.53, H161 1.53, Ge159 2.57"}, "loewdin_charges_e": {"Si11": 0.17, "P12": -0.2, "Ge159": 0.18, "Ge160": 0.3, "mean of all atoms": 0.04}, "moments_muB": {"cell": 1.0, "Ge160": 0.28, "Si11": 0.21, "H166": 0.11}, "gap_eV": {"r²SCAN+rVV10": 0.78, "HSE06-D3(BJ)": 1.12}, "dipole_e_Å": 0.18}, {"state": "the path's end", "is": "a minimum", "energy_eV": -0.79, "lengths_Å": {"Ge159–Si11": 2.38, "Ge160–P12": 2.32, "Ge159–Ge160": 3.94}, "stiff_vibrations_per_cm": [2114, 2128, 2136, 2139, 2162, 2168], "bonded_neighbours_Å": {"Si11": "Si23 2.35, Si27 2.35, P12 2.35, Ge159 2.38", "P12": "Ge160 2.32, Si24 2.32, Si28 2.33, Si11 2.35", "Ge159": "H164 1.53, H166 1.53, H165 1.53, Si11 2.38", "Ge160": "H163 1.52, H161 1.52, H162 1.52, P12 2.32"}, "loewdin_charges_e": {"Si11": 0.14, "P12": 0.01, "Ge159": 0.23, "Ge160": 0.37, "mean of all atoms": 0.04}, "moments_muB": {"cell": 1.0}, "gap_eV": {"r²SCAN+rVV10": 0.15, "HSE06-D3(BJ)": 0.32}, "dipole_e_Å": 0.48}]}, "structures": {"about": "Positions in Å of the reacting groups and the atoms that hold them, with the vacuum along +z. The slab is periodic in its plane, so two bonded atoms may be printed a cell apart. The minima and saddles are r²SCAN+rVV10's.", "the path's start": "Si11 8.58 7.68 14.86; P12 10.90 7.68 15.04; Si23 7.82 5.75 13.76; Si24 11.38 5.84 13.74; Si27 7.82 9.62 13.76; Si28 11.38 9.53 13.75; Ge159 6.26 9.13 17.84; Ge160 8.58 8.83 18.42; H161 8.78 9.30 19.87; H162 8.98 7.37 18.32; H163 9.50 9.65 17.52; H164 5.45 7.94 18.35; H165 5.72 10.40 18.48; H166 6.05 9.23 16.33", "the saddle": "Si11 8.56 7.69 14.87; P12 10.90 7.69 15.05; Si23 7.82 5.76 13.73; Si24 11.38 5.84 13.75; Si27 7.82 9.62 13.73; Si28 11.38 9.53 13.75; Ge159 7.02 7.63 16.91; Ge160 9.16 7.42 18.31; H161 8.67 7.28 19.76; H162 9.94 6.18 17.89; H163 10.02 8.67 18.15; H164 6.41 6.34 17.48; H165 6.51 8.87 17.66; H166 6.12 7.75 15.59", "the path's end": "Si11 8.45 7.69 14.88; P12 10.79 7.68 14.73; Si23 7.82 5.74 13.74; Si24 11.38 5.70 13.68; Si27 7.82 9.64 13.73; Si28 11.40 9.67 13.69; Ge159 7.82 7.77 17.17; Ge160 11.74 7.57 16.84; H161 10.90 6.62 17.69; H162 13.14 7.01 16.63; H163 11.78 8.96 17.44; H164 8.01 6.43 17.88; H165 8.63 8.84 17.91; H166 6.34 8.16 17.24"}, "run_times": ["relaxations with the learned potential PET-MAD and D3(BJ) (158 atoms): 40 s on 8 vCPUs (AMD EPYC).", "search for the step's paths with the learned potential PET-MAD and D3(BJ) (166 atoms): 2,848 s on 16 vCPUs (AMD EPYC).", "r²SCAN+rVV10 relaxation in our DFT code, with the learned potential PET-MAD choosing the steps, 4 runs (158 to 166 atoms): 198 to 500 s each on 16 vCPUs (AMD EPYC).", "r²SCAN+rVV10 single point in our DFT code, with a search for lower electronic states, 8 runs (158 to 166 atoms): 161 to 292 s each on 16 vCPUs (AMD EPYC).", "r²SCAN+rVV10 relaxation of a molecule in our DFT code, with the learned potential PET-MAD choosing the steps (8 atoms): 21 s on 8 vCPUs (AMD EPYC).", "r²SCAN+rVV10 single point of a molecule in our DFT code, with a search for lower electronic states (8 atoms): 20 s on 8 vCPUs (AMD EPYC).", "r²SCAN+rVV10 search for saddles and their ends in our DFT code, with the learned potential PET-MAD choosing the steps (166 atoms): 6,054 s on 16 vCPUs (AMD EPYC).", "rev-vdW-DF2 single point of a molecule in our DFT code, with a search for lower electronic states (8 atoms): 14 s on 8 vCPUs (AMD EPYC).", "RPBE single point of a molecule in our DFT code, with a search for lower electronic states (8 atoms): 6 s on 8 vCPUs (AMD EPYC).", "HSE06-D3(BJ) single point of a molecule in our DFT code, with a search for lower electronic states (8 atoms): 18 s on 8 vCPUs (AMD EPYC).", "rev-vdW-DF2 single point in our DFT code, with a search for lower electronic states (158 atoms): 110 s on 16 vCPUs (AMD EPYC).", "RPBE single point in our DFT code, with a search for lower electronic states (158 atoms): 72 s on 16 vCPUs (AMD EPYC).", "HSE06-D3(BJ) single point in our DFT code, with a search for lower electronic states (158 atoms): 18 s on one H200.", "rev-vdW-DF2 single points on 3 structures in our DFT code, with a search for lower electronic states (166 atoms): 768 s on 16 vCPUs (Intel Xeon).", "RPBE single points on 3 structures in our DFT code, with a search for lower electronic states (166 atoms): 375 s on 16 vCPUs (AMD EPYC).", "HSE06-D3(BJ) single points on 3 structures in our DFT code, with a search for lower electronic states (166 atoms): 59 s on one H200.", "r²SCAN+rVV10 force constants by finite differences in our DFT code, 4 runs (158 to 166 atoms): 758 to 3,672 s each on 16 vCPUs (AMD EPYC, Intel Xeon).", "r²SCAN+rVV10 force constants by finite differences in our DFT code (8 atoms): 106 s on 8 vCPUs (AMD EPYC).", "single points of a molecule or a capped cluster in HSE06-D3(BJ), ωB97M-V, r²SCAN+rVV10, in a triple-zeta basis, in our DFT code, 4 runs (8 to 29 atoms): 7 to 92 s each on 8 vCPUs (AMD EPYC)."]}